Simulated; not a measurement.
{"material": "Hf2S", "space_group": "P6_3/mmc (194)", "method": "Plane-wave PAW DFT in our DFT code, on a perfect, fully ordered crystal, which may really be disordered, or stable only at another pressure or temperature. The main method, r²SCAN, relaxed it at 0 K within its space group, and searched its primitive cell for a lower electronic or magnetic state. Its Fermi surface is in r²SCAN, PBEsol, LAK (the meta-GGA of Lebeda, Aschebrock and Kümmel), HSE06 and r²SCAN with spin–orbit coupling, all from that structure and any moments, with no further search. Spin–orbit coupling is left out unless it's named. The interpolated bands were cut into sheets at a row of energies, for a thermal mean at 295 K, and Chambers's formula was summed over the electrons' semiclassical orbits on them, without magnetic breakdown. Except in any section on phonons, the scattering isn't calculated. Every state is assumed to have either the same mean free path λ or the same relaxation time, whose size then cancels from the weak-field Hall coefficient.", "definitions": "The Hall tensor R is that of E = (R B) × J, and is negative for electrons. Its mean is a third of its trace. The Hall density is 1/|eR|, from that mean, and counts the carriers only for a single round pocket. ρλ is the resistivity times an equal path, and its mean is that of the mean conductivity. The Hall mobility is the size of the mean R over the mean resistivity, so in an anisotropic metal it mixes directions. It's left out where the anisotropy is extreme, or puts it above the mobility for every choice of axes. The ballistic conductance is per area of the named plane. x lies along a, y in the plane of a and b, and z at right angles to both.", "tests": "Our tests, as shares of a Hall tensor's largest component (or of 0.5e-10 m³/C, if that is more), for assumed scattering: in the main method, finer meshes and sheets moved about 4,000 metals' tensors at 0 K by a median 0.3%, about one in 100 by over 10%, and the worst by 56%. Our own sum over the triangles stands in for the orbits where the usual sheets failed, where ρλ differs over tenfold between directions, or where the tensors at 0 and 295 K lie very far apart. In PBEsol, VASP with BoltzTraP2 repeated 131 cells of up to 8 atoms within a median 2.5% for equal paths and 5% for equal times, though a tenth were over about 20% off, and the worst 73%. The finer settings moved the mean transverse magnetoresistance at 100 T nm by a median 0.3% of itself and up to 20%, where it's over 0.001%. HSE06's k-mesh is twice as coarse as the others', and neither it nor the phonons' meshes were tested.", "lab_check": "Our Hall coefficients missed their lab check, which was fixed beforehand for equal paths. In 15 nonmagnetic compounds at room temperature, two of them silicides and none an aluminide, the main method's differed from the measured ones by a median 59%, with one sign wrong, and 5 of 14 elements' signs were wrong too. For equal times the compounds' differed by 57%, with no sign wrong. With the phonons' own scattering they differed by 39%, with no sign wrong, in the 14 that gave a value. Most of the measurements are of films or were read off figures, and three doubtful ones were left out. Other studies of three of our worst misses, which we looked for only afterwards, differ from those used by up to tenfold and lie nearer to ours, so these figures may overstate our errors up to twofold.", "with_the_phonons'_scattering": "Its phonons weren't calculated, so its stability is unchecked too.", "Hall_coefficient_at_295_K_for_assumed_scattering_1e-10_m3_C": {"r²SCAN": {"equal_mean_free_paths": {"field along a": -15.7, "field along c": 0.668, "mean": -10.2}, "equal_relaxation_times": {"field along a": -15.1, "field along c": 1.3, "mean": -9.62}}, "PBEsol": {"equal_mean_free_paths": {"field along a": -14.4, "field along c": 0.406, "mean": -9.48}, "equal_relaxation_times": {"field along a": -14.4, "field along c": 0.373, "mean": -9.51}}, "LAK": {"equal_mean_free_paths": {"field along a": -15.8, "field along c": 1.15, "mean": -10.2}, "equal_relaxation_times": {"field along a": -14.7, "field along c": 2.18, "mean": -9.09}}, "HSE06": {"equal_mean_free_paths": {"field along a": -15.7, "field along c": 2.17, "mean": -9.71}, "equal_relaxation_times": {"field along a": -14.9, "field along c": 2.53, "mean": -9.07}}, "r²SCAN with spin–orbit coupling": {"equal_mean_free_paths": {"field along a": -15.1, "field along c": 0.782, "mean": -9.84}, "equal_relaxation_times": {"field along a": -15.1, "field along c": 1.17, "mean": -9.7}}}, "its_mean_for_equal_paths": {"sign": "All 5 methods with a value have it negative, though they share that assumption.", "range_across_methods_1e-10_m3_C": 0.72, "as_percent_of_their_mean_size": 7.3}, "from_that_mean": {"r²SCAN": {"sign": "as of electrons", "Hall_density_1e22_per_cm3": 0.61, "Hall_density_per_atom": 0.118, "Hall_mobility_for_each_nm_of_path_cm2_V_s": 4.15}, "PBEsol": {"sign": "as of electrons", "Hall_density_1e22_per_cm3": 0.658, "Hall_density_per_atom": 0.128, "Hall_mobility_for_each_nm_of_path_cm2_V_s": 4.15}, "LAK": {"sign": "as of electrons", "Hall_density_1e22_per_cm3": 0.614, "Hall_density_per_atom": 0.119, "Hall_mobility_for_each_nm_of_path_cm2_V_s": 4.03}, "HSE06": {"sign": "as of electrons", "Hall_density_1e22_per_cm3": 0.643, "Hall_density_per_atom": 0.125, "Hall_mobility_for_each_nm_of_path_cm2_V_s": 3.59}, "r²SCAN with spin–orbit coupling": {"sign": "as of electrons", "Hall_density_1e22_per_cm3": 0.635, "Hall_density_per_atom": 0.123, "Hall_mobility_for_each_nm_of_path_cm2_V_s": 3.99}}, "by_band_in_r²SCAN_for_equal_paths": {"about": "The bands near the Fermi level, upwards in energy, but for those with next to no part. Two that a screw axis sticks together on a face of the zone count as one.", "bands": [{"percent_of_the_conductivity": 32.9, "part_of_the_mean_Hall_coefficient_1e-10_m3_C": 1.48}, {"percent_of_the_conductivity": 67.1, "part_of_the_mean_Hall_coefficient_1e-10_m3_C": -11.7}]}, "magnetoresistance": {"about": "The rise of the resistivity in a field, in % and to no finer than 0.001, for equal paths. It depends only on the field times the path. A mean is over fields and currents along x, y and z. These values have no lab check.", "transverse_mean": {"r²SCAN": {"100 T nm": 0.46, "1000 T nm": 22.0}, "PBEsol": {"100 T nm": 0.47, "1000 T nm": 22.0}, "LAK": {"100 T nm": 0.43, "1000 T nm": 22.0}, "HSE06": {"100 T nm": 0.39, "1000 T nm": 19.0}, "r²SCAN with spin–orbit coupling": {"100 T nm": 0.43, "1000 T nm": 22.0}}, "longitudinal_mean": {"r²SCAN": {"100 T nm": 0.094, "1000 T nm": 3.9}, "PBEsol": {"100 T nm": 0.1, "1000 T nm": 4.1}, "LAK": {"100 T nm": 0.092, "1000 T nm": 3.9}, "HSE06": {"100 T nm": 0.06, "1000 T nm": 3.2}, "r²SCAN with spin–orbit coupling": {"100 T nm": 0.088, "1000 T nm": 3.8}}, "in_r²SCAN_at_100_T_nm": {"field along x": {"current along x": 0.13, "current along y": 0.25, "current along z": 0.58}, "field along y": {"current along x": 0.25, "current along y": 0.13, "current along z": 0.58}, "field along z": {"current along x": 0.54, "current along y": 0.54, "current along z": 0.032}}}, "Fermi_surface": {"r²SCAN": {"rho_lambda_1e-16_ohm_m2": {"along a": 23.9, "along c": 26.5, "mean": 24.7}, "mean_speed_1e5_m_s": 4.42, "ballistic_conductance_1e15_S_m2": {"(0001)": 0.257, "(10-10)": 0.302, "(11-20)": 0.305, "(10-11)": 0.304}}, "PBEsol": {"rho_lambda_1e-16_ohm_m2": {"along a": 22.0, "along c": 24.7, "mean": 22.9}, "mean_speed_1e5_m_s": 4.16, "ballistic_conductance_1e15_S_m2": {"(0001)": 0.278, "(10-10)": 0.327, "(11-20)": 0.33, "(10-11)": 0.33}}, "LAK": {"rho_lambda_1e-16_ohm_m2": {"along a": 24.3, "along c": 27.2, "mean": 25.2}, "mean_speed_1e5_m_s": 4.57, "ballistic_conductance_1e15_S_m2": {"(0001)": 0.25, "(10-10)": 0.296, "(11-20)": 0.299, "(10-11)": 0.298}}, "HSE06": {"rho_lambda_1e-16_ohm_m2": {"along a": 26.3, "along c": 28.8, "mean": 27.0}, "mean_speed_1e5_m_s": 5.51, "ballistic_conductance_1e15_S_m2": {"(0001)": 0.233, "(10-10)": 0.274, "(11-20)": 0.277, "(10-11)": 0.277}}, "r²SCAN with spin–orbit coupling": {"rho_lambda_1e-16_ohm_m2": {"along a": 24.0, "along c": 26.1, "mean": 24.6}, "mean_speed_1e5_m_s": 4.22, "ballistic_conductance_1e15_S_m2": {"(0001)": 0.261, "(10-10)": 0.301, "(11-20)": 0.304, "(10-11)": 0.304}}}, "at_0_K": {"Hall_coefficient_1e-10_m3_C": {"r²SCAN": {"equal_mean_free_paths": {"field along a": -16.5, "field along c": -1.5, "mean": -11.5}, "equal_relaxation_times": {"field along a": -15.2, "field along c": 1.08, "mean": -9.77}}}, "largest_change_of_a_component_with_finer_meshes_and_sheets_in_r²SCAN": {"equal_mean_free_paths": {"1e-10_m3_C": 0.018, "percent_of_the_largest_component": 0.1}, "equal_relaxation_times": {"1e-10_m3_C": 0.015, "percent_of_the_largest_component": 0.1}}}, "copper_calculated_likewise": {"Hall_coefficient_at_295_K_1e-10_m3_C": {"with_the_phonons'_scattering": {"r²SCAN": -0.399, "PBEsol": -0.389, "RPBE": -0.477}, "equal_mean_free_paths": {"r²SCAN": -0.357, "PBEsol": -0.358, "LAK": -0.35, "HSE06": -0.375}, "equal_relaxation_times": {"r²SCAN": -0.452, "PBEsol": -0.453, "LAK": -0.444, "HSE06": -0.472}}, "transverse_magnetoresistance_at_100_T_nm_percent": {"r²SCAN": 0.027, "PBEsol": 0.027, "LAK": 0.027, "HSE06": 0.028}}, "structure_in_r²SCAN": {"conventional_cell": {"lengths_A": [3.3801, 3.3801, 11.7496], "angles_deg": [90.0, 90.0, 120.0]}, "primitive_vectors_A": [[3.3801, 0.0, 0.0], [-1.6901, 2.9273, 0.0], [0.0, 0.0, 11.7496]], "fractional_sites": [["Hf", 0.3333, 0.6667, 0.1002], ["Hf", 0.6667, 0.3333, 0.6002], ["Hf", 0.6667, 0.3333, 0.8998], ["Hf", 0.3333, 0.6667, 0.3998], ["S", 0.0, 0.0, 0.25], ["S", 0.0, 0.0, 0.75]]}, "run_times": ["r²SCAN relaxation of the crystal, with a search for lower electronic states, in our DFT code (6 atoms): 68 s on 32 vCPUs (AMD EPYC 9755).", "r²SCAN Fermi sheets at 295 K, with their orbits in a magnetic field, in our DFT code (6 atoms): 21 s on 16 vCPUs (Intel Xeon).", "r²SCAN Fermi sheets at 0 K, with their orbits in a magnetic field, in our DFT code, 2 runs (6 atoms): 8 to 22 s each on 16 vCPUs (AMD EPYC).", "PBEsol Fermi sheets at 295 K, with their orbits in a magnetic field, in our DFT code (6 atoms): 15 s on 16 vCPUs (AMD EPYC).", "LAK Fermi sheets at 295 K, with their orbits in a magnetic field, in our DFT code (6 atoms): 21 s on 16 vCPUs (AMD EPYC).", "HSE06 Fermi sheets at 295 K, with their orbits in a magnetic field, in our DFT code (6 atoms): 32 s on 16 vCPUs (Intel Xeon).", "r²SCAN with spin–orbit coupling Fermi sheets at 295 K, with their orbits in a magnetic field, in our DFT code (6 atoms): 43 s on 16 vCPUs (AMD EPYC)."]}